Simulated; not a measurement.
{"formula": "WMo3Te2Se2S4", "space_group": "P3m1", "property": "orbital make-up of the electronic states", "method": {"name": "r²SCAN+rVV10, with Löwdin's projections of the states", "program": "our DFT code", "known_error": "In our tests on 61 crystals, our DFT code and VASP agreed within 0.05 eV on a centre and 1 point on a share nine times in ten, but another choice of orbitals often changes a share by 10 to 60% of itself, and typically moves a centre by 0.1 eV, or by 0.3 for an early metal's d and 0.7 for a metal's p."}, "notes": ["Our DFT code projects the states on free atoms' orbitals, made orthogonal by Löwdin's method, and our own script averages over energy, so counts and shares are approximate.", "A shell's centre is the mean energy of the middle 80% of its filled states, over all its element's atoms, and its marks are the means around their 10% and 90% points. Its count includes its share of the bonds, so a formally empty shell has one too.", "Energies are from the Fermi level, and states are counted down to −17 eV. A shell may have gaps between its marks, so its centre is a mean and needn't be a level. Weight in a distant band can pull a mark far out, and the centre too.", "Densities of states are of both spins, and are converged to about 5%, except beside narrow peaks and in dips. Those at the Fermi level are averaged over about 0.1 eV, so beside a steep edge they take in its tail.", "The rest of the states lies in shells that aren't named, such as most elements' outer s, or in no orbital, as between the atoms. Most metals' empty p shells aren't projected on, so their neighbours' counts and shares take in part of that weight.", "These states are calculated without spin–orbit coupling, which would split Se 4p, Te 5p and W 5d."], "caution": "The crystal's structure or ground state is in some doubt; see the notes after the results.", "structure": {"cell": {"a": 3.286, "c": 26.172}, "sites": [["W", "1a", 0, 0, 0], ["Mo", "1a", 0, 0, 0.4852], ["Mo", "1b", "1/3", "2/3", 0.243], ["Mo", "1b", "1/3", "2/3", 0.7419], ["Te", "1a", 0, 0, 0.6694], ["Te", "1a", 0, 0, 0.8145], ["Se", "1a", 0, 0, 0.1795], ["Se", "1a", 0, 0, 0.3066], ["S", "1b", "1/3", "2/3", 0.0583], ["S", "1b", "1/3", "2/3", 0.4271], ["S", "1b", "1/3", "2/3", 0.5433], ["S", "1b", "1/3", "2/3", 0.9417]], "relaxed_in": "r²SCAN+rVV10", "starting_structure": "a calculated one from the Alexandria database"}, "values": {"filled_shells": {"W 5d": {"electrons_per_atom": 4.9, "centre_eV": null, "lower_mark_eV": null, "upper_mark_eV": -1.9}, "Mo 4d": {"electrons_per_atom": 5.3, "centre_eV": -3.39, "lower_mark_eV": -8.0, "upper_mark_eV": -1.1}, "Te 5s": {"electrons_per_atom": 1.8, "centre_eV": -11.63, "lower_mark_eV": -13.4, "upper_mark_eV": -6.0}, "Te 5p": {"electrons_per_atom": 4.0, "centre_eV": -3.6, "lower_mark_eV": -6.6, "upper_mark_eV": -0.9}, "Se 4p": {"electrons_per_atom": 4.2, "centre_eV": -3.92, "lower_mark_eV": -6.2, "upper_mark_eV": -1.8}, "S 3p": {"electrons_per_atom": 4.3, "centre_eV": -4.71, "lower_mark_eV": -6.9, "upper_mark_eV": -2.6}}, "states_at_the_fermi_level_per_eV_per_atom": 0.062, "mean_states_per_eV_per_atom_in_ranges_from_the_fermi_level": {"−1.5 to 0 eV": 0.27, "−0.3 to 0 eV": 0.077, "0 to 0.3 eV": 0.048, "0 to 1.5 eV": 0.59}, "shares_at_the_fermi_level_percent": {"Te 5p": 51, "Mo 4d": 36, "W 5d": 4, "S 3p": 4, "the rest": 5}, "states_at_the_fermi_level_per_eV_per_atom_of_its_element": {"W 5d": 0.031, "Mo 4d": 0.089, "Te 5s": 0.0, "Te 5p": 0.19, "Se 4p": 0.0, "S 3p": 0.007}}, "ground_state": {"method": "r²SCAN+rVV10", "program": "our DFT code", "energy_above_hull_meV_per_atom": 58, "magnetic_order": "none"}, "notes_on_the_results": {"notes": ["Part of W 5d lies far down, among the s bands, which pull its lower mark down to −10.0 eV, and can pull its centre too, which comes out at −4.52 eV, so neither is given as a value.", "Within 1.5 eV of the Fermi level the density of states, per eV and atom and averaged over about 0.1 eV, is highest (1.26) at +1.30 eV. Within 1.5 eV of the Fermi level it is lowest (0.039) at +0.05 eV.", "The remaining notes are on the crystal's structure and ground state.", "The ground state's bands, in r²SCAN+rVV10, touch or overlap only slightly, and that functional can close a real gap."]}, "run_times": {"this_property": ["Our DFT code, r²SCAN+rVV10 single point with density of states (12 atoms, 432 k-points, 1,587-point k-mesh for the density of states): 43 s on 16 vCPUs (AMD EPYC)."]}}